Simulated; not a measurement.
{"guest": "Pd", "face": "γ-TiAl(110)", "about": "Pd in place of Al, from the face inwards. That bears on whether it gathers at the face of a growing film of TiAl, or is buried in it. The face was cut from the crystal with a = 2.81, c = 4.06 Å, with Al outermost. Its indices are those of the usual four-atom cell, whose a is √2 times that one. In r²SCAN+rVV10 a thinner clean slab has a lower magnetic state, which isn't used.", "method": "Plane-wave PAW DFT in VASP 6.6.1, with its usual datasets at 450 eV. rev-vdW-DF2 made the structures, from the proposals of the learned potential PET-MAD. RPBE, BEEF-vdW and r²SCAN+rVV10 are single points on those, with all lengths scaled to each one's own lattice. The face is an ideal one, in a small cell with no other defect, and energies are electronic unless they say otherwise. The slab is Al30Ti24, 11.2 Å thick with its lowest 18 atoms held, in a cell of 0.68 nm² by 24.7 Å. Its k-mesh is 3×3 for structures and 4×4 shifted for energies, which are extrapolated from a Gaussian smearing of 0.2 eV, and have a dipole correction. The slab's runs have no spin, and each state was tested for a magnet from one start in rev-vdW-DF2. Against rev-vdW-DF2's, lengths are +1.2% in RPBE, +0.4% in BEEF-vdW, +0.0% in r²SCAN+rVV10. The guest is counted from solid Pd, and the atom that it replaces from solid Al, which needn't be in equilibrium with this compound.", "search": "One Al atom was replaced in each of 3 of its planes. At each site, PET-MAD relaxed 32 starts up to 1.5 Å off the site, and DFT the lowest one or two that stayed within 2.4 Å of it and left the other atoms on theirs. Any structure in which whole planes of the film had slid was set aside, even if lower, since these values are for the unfaulted film. The guest may be lower between the atoms, on top of the face, or where a neighbour has filled the site, none of which is sought here, and nor is any barrier.", "known_errors": ["Our check against measurements, mostly quoted ones, had only lone atoms in pure metals, with no halogen and only two on a lattice site. It added the interstitials' zero-point energies. For the deepest H's energy against the enthalpy of solution in the bulk, in 14 cases (H), rev-vdW-DF2 was off by a mean 0.11 eV (24% of their mean size), and by 21% in the changes between them, which met our mark. The first figure is 42% in RPBE, 52% in BEEF-vdW and 23% in r²SCAN+rVV10. For the face's state against the deepest, beside the enthalpy of segregation, in 15 cases (C, S, Si and H), rev-vdW-DF2 was off by a mean 0.29 eV (23% of their mean size), and by 56% in the changes between them, which missed our mark. The first figure is 25% in RPBE, 25% in BEEF-vdW and 30% in r²SCAN+rVV10. Those on a lattice site were off by 0.70 eV (50%) and 0.75 eV (79%), against measurements that we had marked beforehand as weak.", "In random samples, the differences between a case's states and tops moved by a mean 0.01 eV (1% of their mean size) and at most 0.10 eV, in 174 cases, with two more k-points each way in rev-vdW-DF2. Lone atoms' formation energies then moved by a mean 0.01 eV (1% of their mean size) and at most 0.14 eV, in 171 cases. The Bader charges' grid wasn't tested.", "Our DFT code, a second code with its own datasets, differed on the energies between states and tops by a mean 0.02 eV (1% of their mean size) and at most 0.14 eV, in 122 cases, and in r²SCAN+rVV10 by a mean 0.02 eV (1% of their mean size) and at most 0.15 eV, in 122 cases. It didn't repeat the formation energies.", "On lattice sites, a larger slab moved those differences in rev-vdW-DF2 by a mean 0.11 eV (13% of their mean size) and at most 0.53 eV, in 18 cases, and the formation energies by a mean 0.09 eV (5% of their mean size) and at most 0.59 eV, in 20 cases.", "Between the atoms, a larger slab moved those differences in rev-vdW-DF2 by a mean 0.08 eV (4% of their mean size) and at most 0.37 eV, in 9 cases, and the formation energies by a mean 0.05 eV (4% of their mean size) and at most 0.20 eV, in 9 cases.", "With three times the starts, on the same potential, 1 of 119 states and 1 of 15 tops were new or over 0.05 eV lower."], "sites": [{"site_under_the_outermost_atoms_Å": 0.0, "the_guest_lies": "in the site", "formation_energy_eV": {"rev-vdW-DF2": -0.5, "RPBE": -0.63, "BEEF-vdW": -0.56, "r²SCAN+rVV10": -0.4, "range": "0.23 eV, 44% of their mean size", "signs": "agree"}, "energy_over_that_at_5.5_Å_eV": {"rev-vdW-DF2": -0.14, "RPBE": -0.31, "BEEF-vdW": -0.36, "r²SCAN+rVV10": -0.2, "range": "0.22 eV, 87% of their mean size", "signs": "agree"}, "in_rev-vdW-DF2": {"move_off_the_site_Å": 0.17, "height_over_the_clean_face's_outermost_atoms_Å": -0.17, "nearest_neighbours_Å": {"Al": [2.58, 2.73, 2.73], "Ti": [2.74, 2.74, 2.75, 2.75]}, "bader_charge_e": -1.45, "largest_move_of_a_film_atom_Å": 0.08, "it_and_its_neighbours_Å": "Pd 0.00 0.00 -0.17; Al 0.00 0.00 -2.74; Al 0.90 -2.58 0.00; Al -0.90 2.58 0.00; Ti 1.48 2.00 -1.31; Ti -1.49 -2.00 -1.31; Ti -2.41 0.65 -1.32; Ti 2.41 -0.65 -1.32"}}, {"site_under_the_outermost_atoms_Å": 2.7, "the_guest_lies": "in the site", "formation_energy_eV": {"rev-vdW-DF2": -0.44, "RPBE": -0.42, "BEEF-vdW": -0.3, "r²SCAN+rVV10": -0.31, "range": "0.14 eV, 38% of their mean size", "signs": "agree"}, "energy_over_that_at_5.5_Å_eV": {"rev-vdW-DF2": -0.09, "RPBE": -0.1, "BEEF-vdW": -0.1, "r²SCAN+rVV10": -0.11, "range": "0.02 eV, of values near zero", "signs": "agree"}, "in_rev-vdW-DF2": {"move_off_the_site_Å": 0.06, "height_over_the_clean_face's_outermost_atoms_Å": -2.79, "nearest_neighbours_Å": {"Al": [2.7, 2.71, 2.74, 2.74], "Ti": [2.84, 2.84, 2.85, 2.85, 2.9, 2.9, 2.9, 2.9]}, "bader_charge_e": -1.95, "largest_move_of_a_film_atom_Å": 0.08, "it_and_its_neighbours_Å": "Pd 0.00 0.00 -2.79; Al 0.00 0.00 -5.49; Al 0.00 0.00 -0.08; Al 0.90 -2.59 -2.74; Al -0.90 2.59 -2.74; Ti 1.48 2.00 -4.16; Ti -1.48 -2.00 -4.16; Ti 2.41 -0.66 -4.17; Ti -2.41 0.66 -4.16; Ti 2.41 -0.65 -1.31; Ti -1.49 -2.00 -1.31; Ti -2.41 0.65 -1.31; Ti 1.49 2.00 -1.31"}}, {"site_under_the_outermost_atoms_Å": 5.5, "the_guest_lies": "in the site", "formation_energy_eV": {"rev-vdW-DF2": -0.35, "RPBE": -0.32, "BEEF-vdW": -0.2, "r²SCAN+rVV10": -0.2, "range": "0.15 eV, 56% of their mean size", "signs": "agree"}, "in_rev-vdW-DF2": {"move_off_the_site_Å": 0.01, "height_over_the_clean_face's_outermost_atoms_Å": -5.56, "nearest_neighbours_Å": {"Al": [2.74, 2.74, 2.74, 2.8], "Ti": [2.84, 2.84, 2.85, 2.85, 2.85, 2.85, 2.86, 2.87]}, "bader_charge_e": -1.92, "largest_move_of_a_film_atom_Å": 0.08, "it_and_its_neighbours_Å": "Pd 0.00 0.00 -5.56; Al 0.00 0.00 -2.82; Al -0.90 2.59 -5.55; Al 0.90 -2.59 -5.55; Al 0.00 0.00 -8.35; Ti 1.47 2.00 -6.94; Ti -1.47 -2.00 -6.94; Ti -1.48 -2.00 -4.17; Ti -2.41 0.66 -6.94; Ti 1.48 2.00 -4.17; Ti 2.41 -0.66 -6.94; Ti 2.41 -0.66 -4.16; Ti -2.42 0.66 -4.16"}}], "run_times": ["rev-vdW-DF2 single points on a crystal at several volumes in VASP, 3 runs (1 to 2 atoms): 267 to 374 s each on 16 vCPUs (AMD EPYC, Intel Xeon).", "RPBE single points on a crystal at several volumes in VASP, 3 runs (1 to 2 atoms): 19 to 44 s each on 16 vCPUs (AMD EPYC).", "BEEF-vdW single points on a crystal at several volumes in VASP, 3 runs (1 to 2 atoms): 225 to 347 s each on 16 vCPUs (AMD EPYC, Intel Xeon).", "r²SCAN+rVV10 single points on a crystal at several volumes in VASP, 3 runs (1 to 2 atoms): 84 to 143 s each on 16 vCPUs (AMD EPYC).", "a search with the learned potential PET-MAD, 4 runs (54 atoms): 35 to 42 s each on 16 vCPUs (AMD EPYC, Intel Xeon).", "rev-vdW-DF2 relaxation of a slab in VASP, with the learned potential PET-MAD choosing the steps, 5 runs (54 atoms): 509 to 722 s each on 16 vCPUs (AMD EPYC, Intel Xeon).", "rev-vdW-DF2 single point on a slab in VASP, with Bader's charges by critic2, 4 runs (54 atoms): 586 to 651 s each on 16 vCPUs (AMD EPYC, Intel Xeon).", "RPBE, BEEF-vdW and r²SCAN+rVV10 single points on a slab in VASP, 4 runs (54 atoms): 1,959 to 2,858 s each on 16 vCPUs (AMD EPYC, Intel Xeon).", "rev-vdW-DF2 test for spin in VASP, 4 runs (54 atoms): 977 to 1,499 s each on 16 vCPUs (AMD EPYC)."]}